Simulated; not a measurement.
{"material": "amorphous SiO₂/largely crystalline HfO₂ with an oxide layer of 75% V and 25% Ti", "family": "dipole layers between amorphous silica and largely crystalline hafnia", "design": {"dopant": "V", "codopant": "Ti", "share": 25}, "added_cations_1e14_per_cm2": {"Ti": 1.81, "V": 5.44}, "method": "Learned potentials made this structure. NEP89 quenched the two films, and PET-MAD relaxed them, and then, with every mass set to 25 u, melted the middle of the stack at 5000 K, held it at 3200 K for 4.5 ps, cooled it to 1400 K in 9 ps and then to 100 K, and relaxed it. r²SCAN at 500 eV (PAW, Γ point, dipole correction) then relaxed it for up to 12 steps, towards 0.12 eV/Å. Atoms tagged 0 stayed where the potentials put them, and those tagged 2 moved as one body. The undoped stacks' and crystalline oxides' values were calculated beforehand in the DFT code, with the same PAW files. A threshold shift is the vacuum step of a blank, which is the same stack with a layer of HfO₂, less this stack's.", "check_against_measurements": "This method missed its check: for six elements, differences between mean shifts were 0.32 V off, where 0.25 was allowed and predicting no change gives 0.44. That supports a large change's direction, and not its size. The other quantities are unchecked. Measured with Ti alone, in other stacks: about +0.25 V for 1 nm of its oxide (Maeng et al., Applied Physics Letters 96, 082905, 2010). No measured shift was compared for V.", "limits": "There is no silicon channel, gate metal or fixed charge, and the layer was put at the interface by hand. The potentials have no explicit long-range electrostatics. PET-MAD's energies favour large dipoles more than r²SCAN's do, so it probably exaggerates differences between layers. The slab's free faces can set its gap. The melt's height is fixed by an assumed volume for each oxide, which the added thickness mostly repeats.", "note": "This is one small glass. Its step scatters from glass to glass by 0.6 to 1.2 V, depending on the layer, so only the mean of many is a prediction. A state's shares are as the DFT code divides it among the atoms, and another division would give other shares.", "zero_of_the_shifts": "The blank only adds HfO₂ to HfO₂, which should shift nothing, yet its vacuum step lies 0.26 ± 0.05 V from that of the stack with no layer, for an unknown cause. So the zero of these shifts is unsure by about that much, and those from the blank were mostly more negative than the measured ones. This layer's mean shift is negative from the blank and positive from the stack with no layer, so the calculation doesn't show which way it moves a threshold.", "threshold_shift_of_all_cells_V": {"mean": -0.222, "standard_error": 0.061, "cells": 125, "mean_from_the_stack_with_no_layer": 0.061}, "r2SCAN": {"vacuum_step_hafnia_less_silica_eV": -1.196, "slab_gap_eV": 1.869, "highest_filled_state_shares": {"O": 0.95, "Si": 0.0, "Hf": 0.05, "V": 0.0, "Ti": 0.0}, "lowest_empty_state_shares": {"O": 0.23, "Si": 0.0, "Hf": 0.01, "V": 0.71, "Ti": 0.05}, "threshold_shift_V": -0.7, "largest_force_left_eV_per_angstrom": 0.083, "dopants": {"Ti": {"effective_coordination_number": 4.14, "oxygen_bond_angstrom": 1.864, "share_of_its_oxygens_on_Si": 0.4, "share_of_its_oxygens_on_Hf": 0.2}, "V": {"effective_coordination_number": 3.89, "oxygen_bond_angstrom": 1.729, "share_of_its_oxygens_on_Si": 0.14, "share_of_its_oxygens_on_Hf": 0.38}}, "Si_O_Si_bridges": 45, "oxygens_on_one_Si": 6, "O_O_bonds": 0}, "structure_from_the_learned_potentials": {"cell_angstrom": [10.5, 10.5, 30.0], "elements": "O O O O Si Si O Si Si Si Si O O Si O O O O Si O O O Si O O O Si Si O Si Si Si Si O O O O Si O O O Si O Si O O O O Si O O O O O O Si Si O Si O O O O O Si O O O O Si O O Hf O O O O O O O O O O O O O O Hf O Hf O Hf O O Hf O O O O O Hf Hf O Hf O O O O O Hf O Hf Hf Hf O Hf O Hf O Hf O O O O O O Hf Hf Hf O Hf O O O Hf Hf Hf O O O O Hf Hf O O O V O Ti O V O O O O O O V V O O O V O O O O Ti O O V", "tags": "111001101011111101001001001001000101011101111011100000110100111010100101112111121122211222112212121121212222222112221212121211122212112121121112111111111111111111111111111", "positions_angstrom": [[1.073, 4.33, 11.47], [7.313, 6.45, 16.894], [0.73, 4.272, 14.218], [1.158, 9.436, 7.453], [10.282, 9.322, 8.259], [6.204, 5.415, 12.767], [9.81, 5.817, 16.299], [3.871, 9.848, 6.767], [0.425, 3.574, 12.781], [7.702, 5.45, 6.719], [4.372, 0.067, 9.58], [3.974, 6.878, 10.844], [0.866, 6.601, 10.263], [6.253, 6.286, 15.628], [3.958, 8.414, 12.943], [9.298, 3.253, 12.616], [6.388, 6.367, 6.519], [10.289, 0.056, 12.352], [8.786, 3.986, 9.112], [4.925, 8.612, 6.597], [10.295, 4.431, 9.263], [4.45, 1.598, 9.089], [5.206, 7.167, 7.28], [8.132, 9.519, 11.197], [5.641, 7.363, 8.845], [8.546, 9.056, 5.679], [3.642, 6.826, 12.433], [4.771, 2.083, 7.575], [7.656, 3.997, 5.984], [1.069, 5.03, 9.992], [1.164, 9.407, 5.841], [3.706, 4.853, 8.175], [9.131, 0.048, 6.082], [4.866, 4.935, 9.347], [3.899, 6.18, 7.24], [8.004, 3.619, 10.414], [9.299, 10.493, 7.712], [7.853, 3.002, 11.882], [5.932, 10.226, 9.991], [4.602, 5.714, 13.087], [9.624, 7.906, 7.799], [9.717, 9.41, 11.361], [1.964, 8.725, 11.264], [6.829, 10.46, 11.356], [3.654, 0.027, 11.027], [0.422, 7.996, 5.433], [2.304, 10.374, 13.302], [6.409, 6.163, 11.291], [5.314, 6.332, 10.072], [3.931, 3.467, 7.344], [6.352, 2.299, 7.443], [4.395, 0.877, 6.532], [0.125, 0.099, 5.376], [2.744, 9.601, 5.582], [5.38, 7.616, 15.285], [0.91, 0.71, 13.327], [9.46, 7.758, 6.163], [10.134, 7.985, 12.074], [7.792, 2.586, 6.79], [8.871, 6.288, 5.943], [6.654, 3.889, 12.525], [7.358, 1.476, 11.683], [6.934, 5.914, 14.142], [8.246, 1.367, 5.8], [3.014, 9.564, 12.126], [8.867, 2.793, 8.001], [1.211, 2.166, 12.753], [2.251, 5.004, 8.874], [7.91, 5.144, 8.324], [1.076, 7.422, 11.613], [3.472, 9.816, 8.355], [10.355, 9.476, 9.861], [1.71, 2.572, 19.26], [6.43, 3.006, 14.901], [1.386, 9.504, 24.622], [3.017, 4.211, 18.991], [2.737, 7.747, 18.998], [5.692, 0.69, 18.795], [8.27, 7.73, 18.896], [6.629, 6.006, 24.624], [3.052, 9.527, 20.887], [0.499, 0.881, 18.838], [1.701, 7.754, 22.805], [9.444, 9.509, 24.572], [9.44, 6.013, 24.579], [9.208, 3.337, 15.82], [3.05, 5.987, 20.867], [5.481, 0.756, 24.193], [4.231, 4.264, 22.612], [8.073, 6.01, 23.102], [5.562, 9.552, 20.756], [4.304, 7.736, 20.451], [4.231, 0.756, 22.607], [6.956, 4.258, 22.809], [6.885, 5.989, 19.254], [6.955, 0.758, 22.808], [5.742, 7.765, 18.983], [4.187, 6.016, 24.57], [8.274, 6.053, 20.911], [0.066, 7.156, 18.373], [5.485, 4.258, 24.196], [4.402, 0.782, 20.529], [6.955, 7.758, 22.811], [4.399, 4.261, 20.476], [1.704, 0.756, 22.805], [9.483, 0.758, 22.618], [9.443, 2.508, 24.573], [6.63, 9.508, 24.624], [1.701, 4.26, 22.799], [2.819, 9.506, 23.088], [4.188, 9.509, 24.562], [9.705, 0.726, 20.47], [1.916, 9.66, 19.03], [0.238, 0.756, 24.2], [9.482, 4.26, 22.619], [5.48, 7.757, 24.197], [8.044, 0.844, 14.908], [0.239, 4.257, 24.2], [4.412, 2.018, 16.807], [0.236, 7.755, 24.203], [3.044, 2.548, 20.97], [1.385, 6.003, 24.623], [8.336, 9.384, 20.951], [1.386, 2.51, 24.616], [0.328, 2.488, 20.755], [5.58, 2.467, 20.692], [7.069, 2.602, 19.309], [2.821, 6.008, 23.091], [8.071, 9.508, 23.101], [4.188, 2.509, 24.561], [9.679, 4.272, 20.488], [6.629, 2.508, 24.62], [6.908, 9.801, 17.098], [2.981, 0.891, 19.093], [8.073, 2.508, 23.099], [9.669, 7.666, 20.45], [2.82, 2.509, 23.086], [5.543, 6.011, 20.756], [8.334, 2.571, 20.963], [9.483, 7.755, 22.618], [9.386, 0.479, 16.86], [1.752, 5.862, 19.016], [6.976, 9.474, 19.347], [4.23, 7.756, 22.609], [9.336, 8.489, 16.277], [1.724, 5.312, 16.891], [7.859, 2.391, 15.75], [5.784, 4.274, 18.929], [5.612, 9.129, 14.222], [1.423, 9.936, 16.999], [4.891, 3.382, 15.688], [1.18, 2.498, 16.923], [0.456, 4.202, 18.899], [8.16, 0.74, 19.241], [7.181, 2.252, 17.256], [0.478, 0.797, 14.877], [5.983, 9.952, 12.625], [8.126, 9.837, 15.897], [9.223, 7.063, 17.197], [5.236, 0.015, 15.257], [8.261, 4.321, 19.04], [5.249, 5.074, 16.113], [0.527, 0.818, 16.654], [3.793, 3.36, 14.569], [2.047, 6.624, 12.676], [7.486, 8.943, 14.602], [3.964, 9.789, 17.415], [0.604, 4.265, 16.077], [0.377, 6.04, 20.633], [0.334, 9.354, 20.295], [5.056, 0.379, 17.038]]}, "structure_after_r2SCAN": {"cell_angstrom": [10.5, 10.5, 30.0], "elements": "O O O O Si Si O Si Si Si Si O O Si O O O O Si O O O Si O O O Si Si O Si Si Si Si O O O O Si O O O Si O Si O O O O Si O O O O O O Si Si O Si O O O O O Si O O O O Si O O Hf O O O O O O O O O O O O O O Hf O Hf O Hf O O Hf O O O O O Hf Hf O Hf O O O O O Hf O Hf Hf Hf O Hf O Hf O Hf O O O O O O Hf Hf Hf O Hf O O O Hf Hf Hf O O O O Hf Hf O O O V O Ti O V O O O O O O V V O O O V O O O O Ti O O V", "tags": "111001101011111101001001001001000101011101111011100000110100111010100101112111121122211222112212121121212222222112221212121211122212112121121112111111111111111111111111111", "positions_angstrom": [[1.035, 4.323, 11.452], [7.022, 6.383, 16.794], [0.534, 4.238, 14.169], [1.158, 9.436, 7.453], [10.282, 9.322, 8.259], [6.124, 5.381, 12.707], [9.509, 5.806, 16.164], [3.871, 9.848, 6.767], [0.346, 3.537, 12.72], [7.702, 5.45, 6.719], [4.346, 0.068, 9.564], [3.921, 6.87, 10.783], [0.797, 6.583, 10.229], [5.988, 6.254, 15.516], [3.859, 8.387, 12.866], [9.238, 3.177, 12.529], [6.388, 6.367, 6.519], [10.206, 0.051, 12.288], [8.786, 3.986, 9.112], [4.925, 8.612, 6.597], [10.298, 4.398, 9.245], [4.45, 1.598, 9.089], [5.206, 7.167, 7.28], [8.064, 9.475, 11.166], [5.641, 7.363, 8.845], [8.546, 9.056, 5.679], [3.564, 6.797, 12.364], [4.771, 2.083, 7.575], [7.656, 3.997, 5.984], [1.056, 5.019, 9.974], [1.164, 9.407, 5.841], [3.706, 4.853, 8.175], [9.131, 0.048, 6.082], [4.867, 4.924, 9.341], [3.899, 6.18, 7.24], [7.949, 3.615, 10.369], [9.299, 10.493, 7.712], [7.789, 2.965, 11.813], [5.895, 10.188, 9.931], [4.514, 5.663, 12.99], [9.624, 7.906, 7.799], [9.647, 9.384, 11.328], [1.894, 8.708, 11.207], [6.772, 10.429, 11.299], [3.592, 0.026, 10.99], [0.422, 7.996, 5.433], [2.208, 10.349, 13.25], [6.371, 6.177, 11.274], [5.286, 6.332, 10.053], [3.931, 3.467, 7.344], [6.352, 2.299, 7.443], [4.395, 0.877, 6.532], [0.125, 0.099, 5.376], [2.744, 9.601, 5.582], [5.168, 7.607, 15.172], [0.824, 0.701, 13.256], [9.46, 7.758, 6.163], [10.07, 7.966, 12.048], [7.792, 2.586, 6.79], [8.871, 6.288, 5.943], [6.61, 3.87, 12.461], [7.288, 1.447, 11.606], [6.788, 5.881, 14.105], [8.246, 1.367, 5.8], [2.931, 9.558, 12.066], [8.867, 2.793, 8.001], [1.166, 2.15, 12.687], [2.251, 5.004, 8.874], [7.91, 5.144, 8.324], [1.007, 7.41, 11.572], [3.472, 9.816, 8.355], [10.323, 9.471, 9.855], [1.31, 2.505, 19.067], [6.074, 3.0, 14.742], [0.928, 9.43, 24.416], [2.618, 4.139, 18.812], [2.366, 7.692, 18.808], [5.318, 0.645, 18.599], [7.903, 7.68, 18.72], [6.17, 5.932, 24.419], [2.626, 9.462, 20.694], [0.104, 0.799, 18.662], [1.242, 7.68, 22.599], [8.985, 9.435, 24.366], [8.982, 5.939, 24.373], [8.864, 3.313, 15.661], [2.627, 5.92, 20.667], [5.022, 0.682, 23.987], [3.772, 4.19, 22.406], [7.614, 5.936, 22.897], [5.136, 9.486, 20.534], [3.914, 7.67, 20.25], [3.772, 0.682, 22.401], [6.498, 4.184, 22.603], [6.496, 5.91, 19.063], [6.497, 0.684, 22.603], [5.36, 7.688, 18.786], [3.728, 5.942, 24.364], [7.849, 5.983, 20.71], [-0.28, 7.148, 18.253], [5.026, 4.184, 23.99], [3.981, 0.716, 20.328], [6.496, 7.684, 22.605], [3.996, 4.185, 20.284], [1.245, 0.682, 22.599], [9.024, 0.684, 22.413], [8.984, 2.434, 24.368], [6.171, 9.434, 24.419], [1.243, 4.186, 22.593], [2.36, 9.432, 22.883], [3.729, 9.435, 24.356], [9.283, 0.665, 20.285], [1.489, 9.574, 18.894], [-0.22, 0.682, 23.994], [9.024, 4.186, 22.414], [5.022, 7.683, 23.991], [7.724, 0.828, 14.736], [-0.22, 4.183, 23.994], [4.054, 2.014, 16.612], [-0.222, 7.681, 23.997], [2.624, 2.466, 20.764], [0.926, 5.929, 24.417], [7.901, 9.317, 20.753], [0.927, 2.436, 24.41], [-0.095, 2.432, 20.55], [5.162, 2.39, 20.5], [6.657, 2.519, 19.12], [2.363, 5.934, 22.886], [7.612, 9.434, 22.895], [3.73, 2.435, 24.355], [9.268, 4.2, 20.289], [6.171, 2.434, 24.414], [6.588, 9.754, 16.914], [2.583, 0.799, 18.879], [7.614, 2.434, 22.893], [9.264, 7.599, 20.291], [2.361, 2.435, 22.881], [5.119, 5.942, 20.552], [7.91, 2.485, 20.76], [9.025, 7.681, 22.413], [9.068, 0.471, 16.676], [1.367, 5.81, 18.874], [6.58, 9.398, 19.147], [3.772, 7.682, 22.403], [9.038, 8.484, 16.183], [1.413, 5.297, 16.759], [7.517, 2.371, 15.567], [5.389, 4.199, 18.744], [5.426, 9.112, 14.108], [1.08, 9.853, 16.856], [4.546, 3.391, 15.528], [0.857, 2.45, 16.828], [0.057, 4.155, 18.69], [7.779, 0.661, 19.027], [6.821, 2.178, 17.064], [0.291, 0.793, 14.765], [5.875, 9.932, 12.529], [7.841, 9.826, 15.746], [8.891, 7.041, 17.061], [5.005, 0.04, 15.054], [7.864, 4.228, 18.842], [4.938, 5.077, 15.966], [0.226, 0.766, 16.535], [3.472, 3.4, 14.383], [1.976, 6.604, 12.623], [7.301, 8.888, 14.445], [3.658, 9.767, 17.136], [0.277, 4.242, 16.007], [-0.044, 5.957, 20.471], [-0.09, 9.298, 20.158], [4.734, 0.382, 16.833]]}, "run_times": ["melt and quench of 2 cells with the learned potential PET-MAD, 64 runs (171 atoms): 2,806 to 5,474 s each on 4 vCPUs (AMD EPYC, Intel Xeon).", "r²SCAN relaxation, 127 runs (171 atoms): 115 to 875 s each on 16 vCPUs (AMD EPYC, Intel Xeon).", "HSE06 single point, 4 runs (171 atoms): 516 to 1,240 s each on 16 vCPUs (AMD EPYC, Intel Xeon)."]}